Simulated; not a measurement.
{"formula": "Cu4SnGe", "space_group": "Cmcm", "property": "optical response and colour of a metal", "method": {"name": "r²SCAN", "program": "dft", "known_error": "In our tests on 21 metals, its reflectance near 633 nm missed the measured one by 4 percentage points in the median, but by 19 to 28 in copper, TiN and AuAl₂, and in an earlier test by 38 in VN."}, "notes": ["The spectrum is that of independent particles, without local fields or spin–orbit coupling. The free electrons' damping isn't calculated, but taken as 0.1 eV. The transitions between bands are smeared by 0.1 eV, and their lifetimes, which would smooth peaks and dips, are left out.", "A reflectance is a flat surface's at normal incidence, and the colour is that of its mirror reflection in daylight. They and ε are means over polarisations. The film is free-standing and has that mean ε, and the sunlight is AM1.5G. The sphere is far smaller than the wavelength, and a value for a range is a mean over photon energy.", "r²SCAN puts the filled d bands of Cu too high, so any transitions from them begin too low, in a true metal by some tenths of an eV.", "The lowest plasmon is taken as the first energy at which ε₁ rises through zero with an ε₂ under 2, or under 5 if that zero is sharp. The strongest peak of energy loss can lie far higher. Over 8 eV ε₁ often grazes zero, so the plasmon can be many eV wide, and another zero could have counted. Its energy hasn't been tested against measurement.", "The remaining notes are on the crystal's structure and ground state.", "r²SCAN puts grey tin, the reference for Sn, about 0.1 eV per atom too far below white tin, the metal (against the real difference in Mehl et al., arXiv:2010.07168). So a metal's formation energy can be about 0.1 eV too high for each Sn atom, as our fit to measured intermetallics also finds, with a wide scatter. That changes its energy above the hull only where elemental Sn is a competing phase."], "structure": {"cell": {"a": 3.79, "b": 17.827, "c": 5.113}, "sites": [["Cu", "4a", 0, 0, 0], ["Cu", "4c", 0, 0.4264, 0.25], ["Cu", "8f", 0, 0.1423, 0.5001], ["Sn", "4c", 0, 0.2728, 0.25], ["Ge", "4c", 0, 0.5722, 0.25]], "relaxed_in": "r²SCAN", "starting_structure": "a calculated one from the Alexandria database"}, "values": {"unscreened_plasma_energy_of_free_electrons_eV": 6.61, "least_unscreened_plasma_energy_over_polarisations_eV": 5.54, "polarisation_of_plasmon_and_onset": "along a", "lowest_plasmon_eV": 15.7, "interband_onset_eV": null, "reflectance_percent": {"450 nm": 62, "550 nm": 69, "633 nm": 75, "650 nm": 76}, "permittivity_at_633_nm": {"ε1": -17, "ε2": 15}, "interband_ε2": {"0.5 eV": 107, "0.75 eV": 65, "1 eV": 49, "1.25 eV": 39, "1.5 eV": 24, "2 eV": 14, "3 eV": 10, "5 eV": 7.6}, "plasmonic_quality_−ε1/ε2_at_633_nm": 1.1, "colour_CIELAB": {"L*": 87, "a*": 1, "b*": 6, "C*": 6}, "sunlight_absorbed_by_an_opaque_piece_percent": 25, "daylight_through_a_10_nm_film_percent": 26, "width_of_hyperbolic_range_eV": 0.0, "absorption_of_a_small_sphere_in_water_um2_per_um3": {"400 to 700 nm": 17, "700 to 1350 nm": 2.4}, "mean_interband_ε2_from_800_to_2500_nm": 53}, "ground_state": {"method": "r²SCAN", "program": "dft", "energy_above_hull_meV_per_atom": 34, "magnetic_order": "none"}, "notes_on_the_results": {"notes": ["The free electrons' plasma energy is 6.61 eV (7.4 along a, 5.5 along b and 6.7 along c). The plasmon is given for light polarised along a, where the crystal conducts best. With the transitions between bands, the lowest plasmon lies at 15.70 eV, where that polarisation's ε₁ rises through zero and ε₂, with the free electrons' part, is 0.69.", "For light polarised along a, the ε₂ of the transitions between bands is already over 1 at 0.3 eV, the lowest energy that is looked at, so no onset is given. A clear window, in which it stays under 1 just above the plasmon, is looked for only where the plasmon lies under 5 eV.", "At 633 nm, depending on the polarisation, it reflects 80% along a, 73% along b and 71% along c, a contrast of 9 points.", "The absorption of a small sphere of it in water has no strong, clear peak between 0.5 and 5 eV, but rises to 70 μm² per μm³ by 5 eV. The sphere's plasmon needs ε₁ near −3.5 and a small ε₂."]}, "run_times": {"this_property": ["r²SCAN single point with independent-particle optics (12 atoms, 336 k-points, 168-point k-mesh for the optics, 160 bands, k·p interpolation between the k-points): 2.3 min on 4 vCPUs (AMD EPYC)."]}}